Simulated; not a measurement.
{"material": "ZnO with Mg on 58.3% of the cation sites, stress-free", "series": ["ZnO with n Mg on cation sites, in a cell of 48 formula units, stress-free: the number n changes"], "method": "Plane-wave PAW DFT in our DFT code, with static nuclei, in a neutral periodic cell of 48 formula units, Mg28Zn20O48. Structures were searched with the learned potential PET-MAD, which also proposed the steps, and relaxed on r²SCAN+rVV10's forces at the k-point (¼, ¼, ¼). Values in r²SCAN, PBEsol and LDA are each relaxed again in that functional, on its own lattice, and HSE06's are single points on the r²SCAN+rVV10 structures. Energies, gaps and charges are taken on four k-points that include Γ, after a search for lower electronic states, which also tries spin in the main method, and in the others if the gap is narrow. A gap is between the last filled and the first empty level there, a defect's included. The smooth cutoff is centred at 570 eV, or 510 eV in HSE06. The cell's size and c/a are free, and it keeps its hexagonal shape. The cations are in one fixed quasi-random arrangement. Coordinations are Hoppe's effective ones, with their weighted bond lengths. The dopants' and vacancies' sites aren't searched again in the reversed state, so it can differ in energy. Uniform reversal is a climbing elastic band on which the columns of atoms along c are held in step. The atoms are otherwise free. A barrier is its top over the starting state. That top wasn't tested for a second unstable direction, so a lower way may lie beside it. The polarisation is half the charge that a reversal moves along c, by Berry phases. Those phases, and the images' and the reversed state's energies, are at (¼, ¼, ¼). The steepest slope is the field along c at which the band's own path would run downhill throughout. Nothing is relaxed in a field, so it only estimates the intrinsic coercive field. Real films switch by nuclei and moving walls, at lower fields. The free path holds no atoms, and its barrier depends on the cell's size. It was searched with PET-MAD, on which its way between the saddles rests. The other methods have only the saddle that is highest in the main one.", "known_errors": ["The checks against measurements give mean differences, for r²SCAN+rVV10 unless another method is named. Our marks were set beforehand. A value's is in brackets, and changes between compositions or stresses have to be within 50% of their size, with 80% going the right way.", "The polarisation, against the remanent one of AlScN, AlBN, AlYN, AlGdN, GaScN and ZnMgO films: 7% off on 15 values (mark 10%); the changes are 37% off; 6 of 6 go the right way. This met our marks.", "The steepest slope of a uniform reversal's energy against its polarisation, in stress-free cells, against alloy films' coercive fields: 4.0 times as large on 9 values (mark 50%). This missed our marks. In clamped AlScN it's 6 times. Films switch by nuclei and moving walls.", "That slope's relative changes, against those of coercive fields: the changes are 39% off; 12 of 14 go the right way. This met our marks.", "Barriers have no measured values. Other dopants weren't checked, nor the effects of vacancies.", "VASP's r²SCAN+rVV10 differs by 1% on 6 barriers (of 228 meV per formula unit on average).", "In undoped crystals, on 24 barriers (of 409 meV per formula unit on average), the differences from the RPA are 3% for r²SCAN+rVV10, 4% for r²SCAN, 8% for PBEsol, 4% for LDA and 2% for HSE06.", "The free path is searched twice, the second time harder, and the lower sound one is kept. ", "Our DFT code warns that the Berry phases' mesh is coarse, but 2×2×4 k-points changed 7 polarisations by 0.2% at most.", "Another quasi-random arrangement of the dopants changed 12 uniform barriers by 4% on average, and 19 meV per formula unit at most."], "starting_state": {"r²SCAN+rVV10": {"a_A": 3.252, "c_A": 5.118, "c_over_a": 1.574, "mean_u": 0.3867, "least_and_most_buckling_of_a_column_A": [0.57, 0.58], "volume_per_cation_site_A3": 23.43, "by_element": {"Mg": {"coordination": 4.0, "bond_A": 1.964, "bader_charge_e": 1.73}, "Zn": {"coordination": 4.0, "bond_A": 1.975, "bader_charge_e": 1.27}, "O": {"coordination": 4.0, "bond_A": 1.968, "bader_charge_e": -1.54}}}, "gap_eV": {"r²SCAN+rVV10": 2.68, "HSE06": 3.92}}, "uniform_reversal": {"by the layered hexagonal structure": {"motion": "Each buckled layer flattens, and buckles the other way.", "barrier_meV_per_formula_unit": {"r²SCAN+rVV10": 23.6, "r²SCAN": 29.2, "PBEsol": 26.5, "LDA": 22.9, "HSE06": 35.5}, "polarisation_uC_per_cm2": {"r²SCAN+rVV10": 79.5, "r²SCAN": 79.6, "PBEsol": 79.5, "LDA": 81.3}, "steepest_slope_as_a_field_there_and_back_MV_per_cm": {"r²SCAN+rVV10": [8.5, 8.5], "r²SCAN": [9.0, 9.1], "PBEsol": [8.1, 8.2], "LDA": [8.4, 8.2]}, "reversed_state's_energy_meV_per_formula_unit": {"r²SCAN+rVV10": -0.1, "r²SCAN": -0.1, "PBEsol": -0.1, "LDA": -0.1}, "r²SCAN+rVV10": {"note": "A structure on the way lies below both polar states, so they're only metastable against it.", "anions'_mean_travel_against_the_cations_A": 1.16, "effective_charge_of_an_anion_over_that_travel_e": -2.01, "images": {"charge_switched_uC_per_cm2": [0.0, 6.4, 14.0, 22.6, 31.6, 56.1, 79.4, 102.8, 127.3, 136.4, 144.9, 152.5, 159.1], "energy_meV_per_formula_unit": [0.0, 4.1, 13.1, 20.7, 23.5, 8.9, -13.0, 8.8, 23.7, 20.8, 13.1, 4.2, -0.1], "largest_force_left_eV_per_A": 0.03}}, "top": {"r²SCAN+rVV10": {"a_A": 3.361, "c_A": 4.662, "c_over_a": 1.387, "mean_u": 0.5646, "least_and_most_buckling_of_a_column_A": [-0.3, -0.3], "volume_per_cation_site_A3": 22.8, "by_element": {"Mg": {"coordination": 4.1, "bond_A": 1.982, "bader_charge_e": 1.74}, "Zn": {"coordination": 4.0, "bond_A": 1.982, "bader_charge_e": 1.28}, "O": {"coordination": 4.0, "bond_A": 1.983, "bader_charge_e": -1.55}}}, "gap_eV": {"r²SCAN+rVV10": 2.73, "HSE06": 3.95}}}}, "lowest_free_path_found": {"search": "PET-MAD relaxed 10 paths, towards 1 reversed state. The one that was kept, by its r²SCAN+rVV10 top, began as the route by the layered hexagonal structure, taken as a moving front. It has 2 high summits in PET-MAD, of which r²SCAN+rVV10 refined 1.", "barrier_meV_per_formula_unit": {"r²SCAN+rVV10": 23.6, "r²SCAN": 29.2, "PBEsol": 26.4, "LDA": 22.8, "HSE06": 35.6}, "note": "Its columns are in step at its top, as at a saddle of uniform reversal, though a single atom can lead the motion there.", "PET-MAD": {"deepest_well_on_the_way_under_both_polar_states_meV_per_formula_unit": 12}, "r²SCAN+rVV10": {"barrier_eV_per_cell": 1.13, "columns_at_the_top": {"under a fifth of the way": 0, "on their way": 24, "over four fifths of the way": 0}}, "top": {"r²SCAN+rVV10": {"a_A": 3.362, "c_A": 4.658, "c_over_a": 1.386, "mean_u": 0.564, "least_and_most_buckling_of_a_column_A": [-0.31, -0.29], "volume_per_cation_site_A3": 22.79, "by_element": {"Mg": {"coordination": 4.1, "bond_A": 1.983, "bader_charge_e": 1.74}, "Zn": {"coordination": 4.0, "bond_A": 1.982, "bader_charge_e": 1.28}, "O": {"coordination": 4.0, "bond_A": 1.983, "bader_charge_e": -1.55}}}, "gap_eV": {"r²SCAN+rVV10": 2.72, "HSE06": 3.95}}}, "changes": {"from": "ZnO, stress-free", "the barrier to uniform reversal by the layered hexagonal structure, in meV per formula unit": {"r²SCAN+rVV10": -84.0, "r²SCAN": -89.6, "PBEsol": -95.2, "LDA": -101.5, "HSE06": -95.7, "methods_agree_on_the_sign": "yes"}, "the barrier on the lowest free path found, in meV per formula unit": {"r²SCAN+rVV10": -43.3, "r²SCAN": -32.7, "PBEsol": -33.4, "LDA": -44.4, "HSE06": -20.1, "methods_agree_on_the_sign": "yes", "note": "The two paths differ in kind, as only one has its rows in step at its top."}, "the polarisation that reverses by the layered hexagonal structure, in μC/cm²": {"r²SCAN+rVV10": -5.9, "r²SCAN": -5.3, "PBEsol": -6.1, "LDA": -7.0, "methods_agree_on_the_sign": "yes"}}, "r²SCAN+rVV10_structure_at_the_top_by_the_layered_hexagonal_structure": {"cell_A": [[10.082, 0.0, 0.0], [0.0, 11.642, 0.0], [0.0, 0.0, 9.323]], "fractional_positions": {"Mg": "0.0015 0.0028 0.9610; 0.9992 0.1692 0.2107; 0.1670 0.4152 0.2125; 0.0004 0.4971 0.9550; 0.1656 0.7502 0.9526; 0.1673 0.9153 0.2074; 0.9987 0.5012 0.4564; 0.1655 0.7488 0.4583; 0.1638 0.9186 0.7024; 0.3326 0.9985 0.9531; 0.5042 0.2492 0.9627; 0.3312 0.1676 0.2009; 0.3350 0.0019 0.4573; 0.3356 0.1682 0.7101; 0.5001 0.4141 0.7159; 0.3304 0.4997 0.9563; 0.5022 0.7489 0.9533; 0.3335 0.6668 0.2033; 0.3374 0.4991 0.4545; 0.4989 0.7520 0.4581; 0.3324 0.6656 0.7061; 0.6654 0.0021 0.9607; 0.6682 0.1677 0.2148; 0.8299 0.4167 0.2086; 0.8330 0.7465 0.9637; 0.6649 0.6647 0.2148; 0.6649 0.4977 0.4650; 0.8332 0.9178 0.7166", "Zn": "0.1641 0.2521 0.9550; 0.9974 0.9967 0.4496; 0.1689 0.2493 0.4563; 0.9992 0.1649 0.7021; 0.1678 0.4157 0.6981; 0.0037 0.6643 0.2027; 0.9973 0.6675 0.7078; 0.5036 0.4206 0.1950; 0.4968 0.2552 0.4476; 0.4972 0.9151 0.2032; 0.5016 0.9189 0.7074; 0.8310 0.2492 0.9562; 0.6676 0.9953 0.4511; 0.8335 0.2502 0.4557; 0.6627 0.1657 0.6966; 0.8349 0.4142 0.7027; 0.6707 0.5040 0.9470; 0.8337 0.9165 0.1950; 0.8366 0.7526 0.4483; 0.6714 0.6707 0.6961", "O": "0.9991 0.9996 0.2297; 0.1675 0.2486 0.2401; 0.0002 0.1639 0.4817; 0.1674 0.4183 0.4780; 0.0010 0.0015 0.7456; 0.1653 0.2503 0.7350; 0.9992 0.1692 0.9952; 0.1664 0.4168 0.9971; 0.9985 0.4991 0.2398; 0.1679 0.7492 0.2409; 0.9983 0.6671 0.4896; 0.1666 0.9171 0.4847; 0.0010 0.4982 0.7366; 0.1666 0.7516 0.7347; 0.0021 0.6639 0.9849; 0.1672 0.9157 0.9902; 0.3327 0.0018 0.2398; 0.4978 0.2527 0.2270; 0.3361 0.1678 0.4921; 0.4988 0.4155 0.5011; 0.3312 0.0001 0.7355; 0.5023 0.2481 0.7481; 0.3328 0.1660 0.9841; 0.5019 0.4193 0.9744; 0.3359 0.5003 0.2364; 0.4979 0.7499 0.2411; 0.3334 0.6657 0.4895; 0.5002 0.9177 0.4892; 0.3314 0.4994 0.7394; 0.5015 0.7488 0.7349; 0.3332 0.6673 0.9850; 0.4989 0.9156 0.9852; 0.6671 0.9976 0.2316; 0.8337 0.2513 0.2405; 0.6633 0.1652 0.4751; 0.8343 0.4162 0.4846; 0.6662 0.0025 0.7447; 0.8313 0.2480 0.7354; 0.6683 0.1664 0.0008; 0.8318 0.4172 0.9916; 0.6649 0.4986 0.2501; 0.8352 0.7503 0.2283; 0.6683 0.6686 0.4765; 0.8333 0.9162 0.4990; 0.6689 0.5025 0.7263; 0.8327 0.7499 0.7480; 0.6652 0.6654 0.9991; 0.8334 0.9163 0.9773"}}, "run_times": ["one route's r²SCAN+rVV10 relaxations and elastic bands in our DFT code, with starts and steps from PET-MAD (96 atoms): 616 s on 4 vCPUs (AMD EPYC).", "a search for paths with PET-MAD, and its r²SCAN+rVV10 saddles in our DFT code (96 atoms): 1,677 s on 8 vCPUs (AMD EPYC).", "a search for paths with PET-MAD, and its r²SCAN+rVV10 saddles in our DFT code (96 atoms): 4,083 s on 16 vCPUs (AMD EPYC).", "r²SCAN+rVV10 single points in our DFT code, with a search for lower electronic states and Bader charges (96 atoms): 321 s on 8 vCPUs (AMD EPYC).", "the phases, bands and saddle relaxed again in r²SCAN, in our DFT code, with steps from PET-MAD (96 atoms): 738 s on 4 vCPUs (AMD EPYC).", "r²SCAN single points in our DFT code, with a search for lower electronic states (96 atoms): 100 s on 8 vCPUs (AMD EPYC).", "the phases, bands and saddle relaxed again in PBEsol, in our DFT code, with steps from PET-MAD (96 atoms): 374 s on 4 vCPUs (AMD EPYC).", "PBEsol single points in our DFT code, with a search for lower electronic states (96 atoms): 71 s on 8 vCPUs (AMD EPYC).", "the phases, bands and saddle relaxed again in LDA, in our DFT code, with steps from PET-MAD (96 atoms): 310 s on 4 vCPUs (AMD EPYC).", "LDA single points in our DFT code, with a search for lower electronic states (96 atoms): 67 s on 8 vCPUs (AMD EPYC).", "HSE06 single points in our DFT code, with a search for lower electronic states (96 atoms): 48 s on one H200.", "r²SCAN+rVV10 single points in our DFT code, with a search for lower electronic states and Berry phases (96 atoms): 128 s on 8 vCPUs (AMD EPYC).", "r²SCAN single points in our DFT code, with a search for lower electronic states and Berry phases (96 atoms): 139 s on 8 vCPUs (AMD EPYC).", "PBEsol single points in our DFT code, with a search for lower electronic states and Berry phases (96 atoms): 90 s on 8 vCPUs (AMD EPYC).", "LDA single points in our DFT code, with a search for lower electronic states and Berry phases (96 atoms): 109 s on 8 vCPUs (AMD EPYC)."]}